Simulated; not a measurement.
{"formula": "Cs2PbV2O7", "space_group": "R-3m", "property": "orbital make-up of the electronic states", "method": {"name": "r²SCAN, with Löwdin's projections of the states", "program": "our DFT code", "known_error": "In our tests on 61 crystals, our DFT code and VASP agreed within 0.05 eV on a centre and 1 point on a share nine times in ten, but another choice of orbitals often changes a share by 10 to 60% of itself, and typically moves a centre by 0.1 eV, or by 0.3 for an early metal's d and 0.7 for a metal's p."}, "notes": ["Our DFT code projects the states on free atoms' orbitals, made orthogonal by Löwdin's method, and our own script averages over energy, so counts and shares are approximate.", "A shell's centre is the mean energy of the middle 80% of its filled states, over all its element's atoms, and its marks are the means around their 10% and 90% points. Its count includes its share of the bonds, so a formally empty shell has one too.", "What a shell has below the lowest energy that is counted, as in the 2s bands of N, O and F, is left out, so its count can be short.", "Energies are from the valence-band top, and states are counted down to −12 eV, or −17 for Cs 5p and Pb 6s. A shell may have gaps between its marks, so its centre is a mean and needn't be a level. Weight in a distant band can pull a mark far out, and the centre too.", "The shares of the highest filled and the lowest empty state are means over any states that are degenerate with them. Those within 0.3 eV can differ, since a flatter band nearby can outweigh that state.", "The rest of the states lies in shells that aren't named, such as most elements' outer s, or in no orbital, as between the atoms. Most metals' empty p shells aren't projected on, so their neighbours' counts and shares take in part of that weight.", "The empty d shell of Cs isn't projected on, so the other atoms' shares take in part of that weight.", "These states are calculated without spin–orbit coupling, which would split Cs 5p and Pb 6p.", "The remaining notes are on the crystal's structure and ground state.", "In a chromate or an alkali metal's vanadate, the gap in r²SCAN can be too wide, as four were by 15 to 23% in our tests."], "structure": {"cell": {"a": 6.395, "c": 22.367}, "sites": [["Cs", "6c", 0, 0, 0.2544], ["Pb", "3a", 0, 0, 0], ["V", "6c", 0, 0, 0.4201], ["O", "3b", 0, 0, 0.5], ["O", "18h", 0.1439, 0.8561, 0.6046]], "relaxed_in": "r²SCAN", "starting_structure": "a calculated one from the Alexandria database"}, "values": {"filled_shells": {"Cs 5p": {"electrons_per_atom": 5.9, "centre_eV": -6.72, "lower_mark_eV": -6.8, "upper_mark_eV": -6.2}, "Pb 6s": {"electrons_per_atom": 1.9, "centre_eV": -4.7, "lower_mark_eV": -6.8, "upper_mark_eV": 0.0}, "Pb 6p": {"electrons_per_atom": 0.8, "centre_eV": -3.09, "lower_mark_eV": -4.4, "upper_mark_eV": -1.6}, "V 3d": {"electrons_per_atom": 3.0, "centre_eV": -2.96, "lower_mark_eV": -4.1, "upper_mark_eV": -1.8}, "O 2p": {"electrons_per_atom": 4.9, "centre_eV": -1.9, "lower_mark_eV": -3.6, "upper_mark_eV": -0.5}}, "shares_within_0.3_eV_of_the_valence_band_top_percent": {"O 2p": 59, "Pb 6s": 24, "V 3d": 9, "the rest": 8}, "shares_within_0.3_eV_of_the_conduction_band_bottom_percent": {"V 3d": 68, "O 2p": 24, "Pb 6p": 3, "the rest": 5}, "shares_of_the_highest_filled_state_percent": {"O 2p": 62, "Pb 6s": 23, "V 3d": 9, "the rest": 6}, "shares_of_the_lowest_empty_state_percent": {"V 3d": 66, "O 2p": 18, "Pb 6p": 10, "the rest": 6}}, "ground_state": {"method": "r²SCAN", "program": "our DFT code", "energy_above_hull_meV_per_atom": 27, "magnetic_order": "none"}, "notes_on_the_results": {"notes": ["The highest energy at which Cs 5p holds most of the states is −6.53 eV, and the next band begins 0.20 eV above that."]}, "run_times": {"this_property": ["Our DFT code, r²SCAN single point with density of states (12 atoms, 5×5×5 k-mesh, 11×11×11 k-mesh for the density of states): 30 s on 16 vCPUs (Intel Xeon)."]}}